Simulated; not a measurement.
{"formula": "NbW2Cr", "space_group": "F-43m", "property": "orbital make-up of the electronic states", "method": {"name": "r²SCAN, with Löwdin's projections of the states", "program": "our DFT code", "known_error": "In our tests on 61 crystals, our DFT code and VASP agreed within 0.05 eV on a centre and 1 point on a share nine times in ten, but another choice of orbitals often changes a share by 10 to 60% of itself, and typically moves a centre by 0.1 eV, or by 0.3 for an early metal's d and 0.7 for a metal's p."}, "notes": ["Our DFT code projects the states on free atoms' orbitals, made orthogonal by Löwdin's method, and our own script averages over energy, so counts and shares are approximate.", "A shell's centre is the mean energy of the middle 80% of its filled states, over all its element's atoms, and its marks are the means around their 10% and 90% points. Its count includes its share of the bonds, so a formally empty shell has one too.", "Energies are from the Fermi level, and states are counted down to −17 eV. A shell may have gaps between its marks, so its centre is a mean and needn't be a level. Weight in a distant band can pull a mark far out, and the centre too.", "Densities of states are of both spins, and are converged to about 5%, except beside narrow peaks and in dips. Those at the Fermi level are averaged over about 0.1 eV, so beside a steep edge they take in its tail.", "The rest of the states lies in shells that aren't named, such as most elements' outer s, or in no orbital, as between the atoms. Most metals' empty p shells aren't projected on, so their neighbours' counts and shares take in part of that weight.", "These states are calculated without spin–orbit coupling, which would split W 5d.", "The remaining notes are on the crystal's structure and ground state.", "r²SCAN puts the magnetic metals Cr, Fe and Co too low in energy beside many of their compounds, so one that has been made can seem unstable, most of all where that element is among its competing phases."], "values": {"filled_shells": {"Nb 4d": {"electrons_per_atom": 4.3, "centre_eV": -2.5, "lower_mark_eV": -4.7, "upper_mark_eV": -0.8}, "W 5d": {"electrons_per_atom": 4.9, "centre_eV": -2.6, "lower_mark_eV": -4.4, "upper_mark_eV": -0.9}, "Cr 3d": {"electrons_per_atom": 5.1, "centre_eV": -1.68, "lower_mark_eV": -3.8, "upper_mark_eV": -0.5}}, "states_at_the_fermi_level_per_eV_per_atom": 0.53, "mean_states_per_eV_per_atom_in_ranges_from_the_fermi_level": {"−1.5 to 0 eV": 1.18, "−0.3 to 0 eV": 0.53, "0 to 0.3 eV": 0.45, "0 to 1.5 eV": 0.63}, "shares_at_the_fermi_level_percent": {"Cr 3d": 39, "W 5d": 32, "Nb 4d": 12, "the rest": 18}, "states_at_the_fermi_level_per_eV_per_atom_of_its_element": {"Nb 4d": 0.25, "W 5d": 0.34, "Cr 3d": 0.83}}, "structure": {"cell": {"a": 6.258}, "sites": [["Nb", "4a", 0, 0, 0], ["W", "4b", 0.5, 0.5, 0.5], ["W", "4c", 0.25, 0.25, 0.25], ["Cr", "4d", 0.75, 0.75, 0.75]], "relaxed_in": "r²SCAN", "starting_structure": "a calculated one from the Open Quantum Materials Database"}, "ground_state": {"method": "r²SCAN", "program": "our DFT code", "energy_above_hull_meV_per_atom": 129, "magnetic_order": "none"}, "notes_on_the_results": {"notes": ["Within 1.5 eV of the Fermi level the density of states, per eV and atom and averaged over about 0.1 eV, is highest (1.83) at −1.20 eV. It stays above half of that from −1.88 to −0.53 eV, which reaches beyond those 1.5 eV. Within 1.5 eV of the Fermi level it is lowest (0.31) at +0.70 eV."]}, "run_times": {"this_property": ["Our DFT code, r²SCAN single point with density of states (4 atoms, 10×10×10 k-mesh, 18×18×18 k-mesh for the density of states): 21 s on 4 vCPUs (AMD EPYC)."]}}